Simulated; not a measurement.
{"formula": "MgHgSi2P4", "space_group": "I-4", "property": "point defect", "of": {"defect": "P vacancy"}, "method": {"name": "HSE06 supercell at one k-point, with the atoms held where r²SCAN left them after a search in PBEsol, and corrected for its size", "program": "VASP 6.6.1, with our DFT code for the band gap and the permittivities, and pydefect 0.10.1 for the correction", "known_error": "Seven anion vacancies' levels were 0.5 eV from measured ones on average."}, "notes": ["Charges from +3 to −3 were calculated, in a supercell of 48 atoms whose images lie 10.4 Å apart. There, at one mean-value k-point, away from Γ, VASP relaxed 21 defect structures with PBEsol, and then, with r²SCAN, the best at each charge that the defect held. A relaxation stops, often at its first step in the second functional, once it is predicted to gain under 4 meV more in the first or 8 meV in the second, and that gain is counted. One that runs out of steps may have up to 50 meV left. The size correction (after Kumagai and Oba) uses a static permittivity of 12.2 to 13.0 by axis.", "VASP then ran HSE06 on seven of the defect's structures and on the perfect cell, with the atoms held. Those are the states that were stable in r²SCAN or might become so, and the hybrid hasn't tested any other charge. The valence-band top is the perfect cell's highest level, moved by r²SCAN's step from its k-point to the true top, and the gap of 2.2 eV is HSE06's by our DFT code. These values leave out spin–orbit coupling, which hardly changes the ground state's gap.", "The remaining notes are on the crystal's structure and ground state.", "The gap in r²SCAN is typically 20 to 30% too narrow, by our tests."], "caution": "Some of these results are doubtful; see the notes after them.", "values": {"host_band_gap_eV": 2.2, "stable_charges": [3, 1, 0, -1], "further_charges_may_be_stable": true, "transition_levels": [{"charges": "+3/+1", "above_valence_band_eV": 0.39, "below_conduction_band_eV": 1.8}, {"charges": "+1/0", "above_valence_band_eV": 0.96, "below_conduction_band_eV": 1.24}, {"charges": "0/-1", "above_valence_band_eV": 0.97, "below_conduction_band_eV": 1.23}]}, "structure": {"cell": {"a": 5.675, "c": 10.427}, "sites": [["Mg", "2a", 0, 0, 0], ["Hg", "2c", 0, 0.5, 0.25], ["Si", "2b", 0, 0, 0.5], ["Si", "2d", 0, 0.5, 0.75], ["P", "8g", 0.2064, 0.7467, 0.6231]], "relaxed_in": "r²SCAN", "starting_structure": "a calculated one from the Open Quantum Materials Database"}, "ground_state": {"method": "r²SCAN", "program": "our DFT code", "energy_above_hull_meV_per_atom": 0, "magnetic_order": "none"}, "notes_on_the_results": {"notes": ["As the Fermi level rises through the gap, the defect's charge goes from +3 to +1, then 0, then −1. (+3/+1) lies 0.39 eV above the valence-band top and 1.80 eV below the conduction-band bottom. It takes more than one electron at once, but there the charge +2 lies 0.04 eV higher, so near that a negative U isn't shown. (+1/0) lies 0.96 eV above the valence-band top and 1.24 eV below the conduction-band bottom. (0/−1) lies 0.97 eV above the valence-band top and 1.23 eV below the conduction-band bottom.", "Counting from the valence-band top, the study from r²SCAN's energies, in the same gap, has (+3/+1) at 0.32 eV; (+1/0) at 0.85 eV; (0/−1) at 1.00 eV.", "At a charge of +3, its 2 nearest Si (at first 2.25 Å away) move about 0.6 Å outwards, its nearest Mg (at first 2.53 Å away) moves about 0.35 Å outwards, and its nearest Hg (at first 2.57 Å away) moves about 0.45 Å outwards. At a charge of +1, its 2 nearest Si (at first 2.25 Å away) move by up to 0.2 Å outwards and 0.2 Å inwards, its nearest Mg (at first 2.53 Å away) moves about 0.35 Å inwards, and its nearest Hg (at first 2.57 Å away) moves about 0.4 Å outwards. At a charge of 0, with one unpaired electron and 46% of the atoms' spin on two Si and one Hg, one Hg atom nearby moves 1.6 Å towards the site, and then has 2 Si at 2.78 Å, 2 P at 2.98 Å and 1 Mg at 3.05 Å. At a charge of −1, one Hg atom nearby moves 2.3 Å, into the empty site, and then has 2 Si at 2.50 Å and 1 Mg at 3.01 Å.", "At a charge of −1 it has in effect become Hg on P's site beside a vacancy of Hg. No barrier to that change was calculated, so a plain vacancy may persist, with other levels. Only the nearest neighbours are listed, so longer bonds may be left out.", "The charge 0 is stable by only 0.01 eV, which is within this method's error, so it may not be stable at all."]}, "run_times": {"this_property": ["Our DFT code, r²SCAN single point (8 atoms, 4×4×4 k-mesh): 7 s on 4 vCPUs (AMD EPYC).", "Our DFT code, HSE06 single point with band energies (8 atoms, 4×4×4 k-mesh, bands at 6 k-points): 59 s on 16 vCPUs (AMD EPYC).", "Our DFT code, r²SCAN single point with band energies (8 atoms, 5×5×5 k-mesh, bands at 4 k-points): 7 s on 4 vCPUs (AMD EPYC).", "Our DFT code, r²SCAN DFPT Γ-point phonons, permittivity and Born charges with their ground state (8 atoms, 5×5×5 k-mesh, further k-points of its own for the field's response): 32 s on 16 vCPUs (AMD EPYC).", "pydefect, finite-size charge corrections, 38 runs: 1 to 3 s each on 4 vCPUs (AMD EPYC), summing to 82 s.", "Its runs, timed or not, include those on the perfect crystal, and the semilocal search for the defect's structures."]}}